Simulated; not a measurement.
{"step": "Ta(NH2)F5* → Ta(NH)F5* + H*", "face": "ε-TaN(10-11)", "about": "Part of a network of reactions for the thermal atomic layer deposition of TaN on itself. The slab was cut from the crystal at rev-vdW-DF2's lattice (a = 5.210, c = 2.913 Å), and is 9.2 Å thick, with its lowest 58% of atoms held and N outermost. In rev-vdW-DF2 it had the lowest surface energy of 12 endings with the film's own formula, of 4 low-index faces that aren't polar, each in its smallest cell. In rev-vdW-DF2's tests of this slab with Cl, CO and an adatom, a finer k-mesh than the energies' moved an energy of adsorption by up to 0.02 eV (0.7%), a wider cell (where the site was the same) by 0.006 eV (0.3%), and more held layers by 0.03 eV (1.1%), where the percentages are of those energies' mean size. Vibrations are taken on a rigid slab, so by the reduced mass the stretch of a bond to one of its N, other than H's, can be a quarter or more too low. The film is taken to be this form of the crystal, though it may grow in another, or be amorphous.", "method": "Plane-wave PAW DFT in our DFT code. rev-vdW-DF2 made the structures and vibrations, from starts that learned potentials proposed, and r²SCAN+rVV10, optB88-vdW and RPBE are single points on those structures. optB88-vdW is close kin to rev-vdW-DF2, so their agreement shows little, and RPBE has no dispersion, so it binds large fragments too weakly. A star marks what is adsorbed. Each fragment is alone in its cell on a clean face, where a film that grows is crowded and rough. Energies are electronic, with no zero-point energy unless they say so. The slab is Ta48N48, with its lowest 56 atoms held, in a cell of 1.12 nm² by 25 Å, with a dipole correction. Its k-mesh is 2×2 shifted for structures and 3×3 shifted for energies, which are extrapolated from a Gaussian smearing of 0.2 eV. Each energy had a search for lower electronic states. rev-vdW-DF2's also tested for a magnet, and the other methods have spin only where it found one. Wavenumbers are with the slab held still, so by the reduced mass the stretch of a bond to one of its atoms is too low, by up to about half where that atom is much the lighter. Reactants and products are each at their lowest found, and apart, from runs that aren't among those timed here. Atoms count as bonded within 1.22 times the sum of their covalent radii plus 0.1 Å, and hollows of different stacking aren't told apart.", "search": "The learned potential PET-MAD began 18 scans and 40 guesses with the bonds half made, and refined the lowest, which it also tried at 24 other places. Another learned potential climbed from 32 copies of the lowest tops. A second search began from a low pose of Ta(NH2)F5* that DFT had relaxed, and DFT also tried pulling that apart. DFT tried 1 of the lowest paths, and a lower one may exist. Moves between sites and conformers are taken to be faster than the step. One calculator jumped between all these structures, which is the likely cause of any warning on its trajectory's energy.", "known_errors": ["Against 15 barriers of small molecules on Ru, Rh, Ir and NiAl, derived from measurements (three are those of functionals that match molecular beams, one of them RPBE), the mean absolute error was 0.41 eV (46% of the mean size) in rev-vdW-DF2, 0.50 (55%) in r²SCAN+rVV10, 0.35 (39%) in optB88-vdW and 0.16 (18%) in RPBE. On average rev-vdW-DF2 put the 7 from the gas 0.56 eV (77%) too low, the 5 splittings on the surface 0.29 eV (31%) too low and the 3 recombinations 0.28 eV (22%) too high. In rev-vdW-DF2, 29 differences between them of over 0.2 eV (0.87 on average) were 58% off, and 86% had the right sign. So rev-vdW-DF2 missed our pass mark (0.2 eV and 25%, with differences under 50% off and 85% right in sign). RPBE met it. Trends between faces are barely tested. No measured case had a halogen, a precursor or a large ligand, or was on Mo or a silicide.", "In all 26 whole reactions that were checked against tabulated enthalpies (of metal halides, carbonyls and RuO₄), all four methods put the way from the gaseous precursor to the film too far uphill, by a mean 1.6 to 1.9 eV a molecule (47% to 57% of the mean size). Their spread doesn't show this error, and how it's shared among the steps is unknown.", "A random 162 steps were searched again on PET-MAD alone, about three times as hard and from another seed. In rev-vdW-DF2 its top was over 0.1 eV lower (about 14% of a typical barrier) in 24, and that much higher in 11. Only 10 of the lower ones were converged saddles that lead to the products, and those were at most 0.5 eV lower.", "As a test of the program alone, VASP made r²SCAN+rVV10 single points on the same structures for 1099 steps of smaller fragments without spin. Its barriers differed from our DFT code's by a mean 0.004 eV (0.6% of their mean size), and by at most 0.03."], "outcome": "The top is a saddle that was converged on DFT's forces, with a negative curvature along its mode. DFT relaxations from its two sides gave the structures before and after it. Those could stop at 0.05 eV/Å, so either may be a shelf and no true minimum.", "top_above_the_reactants_eV": {"rev-vdW-DF2": 1.71, "r²SCAN+rVV10": 1.83, "optB88-vdW": 1.75, "RPBE": 1.4, "range": "0.43 eV, 26% of their mean size (0.12 eV without RPBE)"}, "reaction_energy_eV": {"rev-vdW-DF2": -1.28, "r²SCAN+rVV10": -1.33, "optB88-vdW": -1.28, "RPBE": -1.29, "range": "0.05 eV, 4% of their mean size (0.05 eV without RPBE)", "signs": "agree"}, "rates": {"about": "By transition-state theory, at kT/h over the highest in free energy of the top and the two sides, with no tunnelling, diffusion or count of equivalent paths. Where two fragments meet, a constant is per site, and is to be multiplied by both coverages. The adsorbate's atoms vibrate harmonically on a rigid slab, with imaginary modes and those under 50 cm⁻¹ raised to that, which understates the entropy of what is loosely bound.", "°C": [200, 300, 400], "forward": {"rev-vdW-DF2_zero_point_change_to_the_top_eV": -0.2, "rev-vdW-DF2_prefactor_over_the_top_at_300_°C_per_s": "5.0e+13", "log10_rate_constant_per_s": {"rev-vdW-DF2": [-2.5, 0.4, 2.5], "r²SCAN+rVV10": [-3.8, -0.6, 1.6], "optB88-vdW": [-2.9, 0.1, 2.2], "RPBE": [0.8, 3.1, 4.8], "range": [4.6, 3.7, 3.2], "range_without_RPBE": [1.3, 1.0, 0.9]}}, "backward": {"rev-vdW-DF2_zero_point_change_to_the_top_eV": -0.08, "rev-vdW-DF2_prefactor_over_the_top_at_300_°C_per_s": "8.0e+13", "log10_rate_constant_per_s": {"rev-vdW-DF2": [-17.1, -11.6, -7.7], "r²SCAN+rVV10": [-19.0, -13.2, -9.1], "optB88-vdW": [-17.6, -12.0, -8.1], "RPBE": [-14.0, -9.0, -5.5], "range": [5.0, 4.2, 3.6], "range_without_RPBE": [1.9, 1.6, 1.4]}}}, "in_rev-vdW-DF2": {"apart": {"Ta(NH2)F5*": "Ta to 2 N and 4 Ta; F to 1 Ta; F to 2 Ta (×2); N to 1 Ta", "Ta(NH)F5*": "Ta to 4 Ta; F to 2 Ta; F to 1 Ta (×2); N to 2 Ta", "H*": "H to 2 Ta"}, "along_the_path": {"before": {"eV_against_the_top_on_the_structures_mesh": -1.43, "parting_N7–H8_Å": 1.02, "bonded": "Ta to 1 N and 2 Ta; F to 2 Ta; F to 1 Ta; N to 1 Ta"}, "top": {"eV_against_the_top_on_the_structures_mesh": 0.0, "parting_N7–H8_Å": 1.44, "bonded": "Ta to 1 N and 2 Ta; F to 2 Ta; F to 1 Ta; N to 1 Ta; H to 1 N and 1 Ta"}, "after": {"eV_against_the_top_on_the_structures_mesh": -1.78, "parting_N7–H8_Å": 2.52, "bonded": "Ta to 1 N and 2 Ta; F to 2 Ta; F to 1 Ta (×2); N to 1 Ta; H to 1 N"}}, "at_the_top": {"bonds_to_the_slab_Å": {"Ta1–N(s)": [2.21], "Ta1–Ta(s)": [3.09, 3.38], "F3–Ta(s)": [2.2, 2.21], "F6–Ta(s)": [2.05], "N7–Ta(s)": [2.05], "H8–N(s)": [1.27], "H8–Ta(s)": [2.11]}, "own_bonds_Å": {"Ta1–F2": 1.87, "Ta1–F3": 2.31, "Ta1–F4": 1.91, "Ta1–F5": 1.88, "Ta1–F6": 2.38, "Ta1–N7": 2.11, "N7–H9": 1.02}, "bader_charge_e": -1.02, "bader_charges_e": {"Ta1": 2.9, "F2": -0.61, "F3": -0.76, "F4": -0.65, "F5": -0.62, "F6": -0.74, "N7": -1.38, "H8": 0.44, "H9": 0.4}, "work_function_eV": {"clean": 4.28, "with_it": 5.16}, "d_band_centre_of_the_bonded_atoms_when_clean_eV": 0.9, "largest_move_of_a_slab_atom_Å": 0.14, "wavenumbers_cm-1": "1424i 40 53 70 118 141 147 165 189 195 235 282 305 323 348 373 436 491 516 565 596 629 655 794 1163 1482 3405", "structure_Å": "Ta1 0.00 0.00 1.91; F2 0.36 -1.27 3.24; F3 0.21 1.89 0.60; F4 1.78 0.58 2.29; F5 -0.70 1.23 3.14; F6 -1.98 0.98 1.01; N7 -1.34 -1.53 1.35; H8 -2.41 -1.37 0.40; H9 -1.45 -2.31 2.01; Ta(s) 0.64 0.85 -1.29; Ta(s) -0.56 -1.81 -0.52; N(s) 1.05 -0.73 0.11; Ta(s) -0.67 3.57 -0.53; Ta(s) -2.93 0.92 -0.80; N(s) -2.79 -1.11 -0.79"}}, "notes": ["Past the top further bonds part, to give Ta(NH)F2* + 3 F* + H*, so the path doesn't end at the equation's products, and any backward rate follows only from detailed balance."], "doubts": ["Some of these results are doubtful; see the notes after them."], "notes_on_the_results": {"doubts": ["Ta(NH2)F5* is 0.27 eV higher in rev-vdW-DF2 in the lowest pose found with no bond past the usual limit."]}, "run_times": ["a search for a fragment's poses with the learned potential PET-MAD (105 atoms): 1,053 s on 16 vCPUs (AMD EPYC).", "a search for a step's saddles with the learned potential PET-MAD, 2 runs (105 atoms): 1,512 to 3,715 s each on 16 vCPUs (AMD EPYC, Intel Xeon).", "rev-vdW-DF2 search for a saddle and its ends in our DFT code, with the learned potential PET-MAD choosing the steps, 4 runs (105 atoms): 650 to 14,593 s each on 16 vCPUs (AMD EPYC, Intel Xeon).", "rev-vdW-DF2 relaxation of a slab in our DFT code (96 atoms): 72 s on 16 vCPUs (AMD EPYC).", "rev-vdW-DF2 single point on a slab in our DFT code, with a search for lower electronic states, 3 runs (96 to 105 atoms): 51 to 1,028 s each on 16 vCPUs (AMD EPYC, Intel Xeon).", "r²SCAN+rVV10 single point on a slab in our DFT code, with a search for lower electronic states, 2 runs (96 to 105 atoms): 269 to 514 s each on 16 vCPUs (AMD EPYC, Intel Xeon).", "optB88-vdW single point on a slab in our DFT code, with a search for lower electronic states, 2 runs (96 to 105 atoms): 78 to 164 s each on 16 vCPUs (AMD EPYC, Intel Xeon).", "RPBE single point on a slab in our DFT code, with a search for lower electronic states, 2 runs (96 to 105 atoms): 94 to 153 s each on 16 vCPUs (AMD EPYC, Intel Xeon).", "searches for saddles and their ends with a learned potential, and not DFT (105 atoms): 29 s on one shared H100.", "rev-vdW-DF2 force constants of an adsorbate by finite differences in our DFT code, 2 runs (105 atoms): 691 to 1,317 s each on 16 vCPUs (AMD EPYC, Intel Xeon)."]}